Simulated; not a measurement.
{"formula": "ScVO4", "space_group": "Cmcm", "property": "relaxed structure and formation energy", "method": {"name": "r²SCAN", "program": "dft", "known_error": "On oxides and halides in our tests, it missed measured formation enthalpies by 0.07 eV per atom and volumes by 1% on average. Its competing phases and elements may have used one too. Put on one zero, their energies agreed within 0.13 meV per atom in nine of ten, but about one magnetic run in fifty ended in another state."}, "notes": ["A learned potential took the relaxation's first steps, and DFT finished it. No distortion of lower symmetry was looked for, except any that an order of spins or orbitals brings, so the crystal may be unstable against one.", "The hull is built from a list of measured and predicted phases of these elements, in the same method. Most of those were relaxed by a learned potential and then loosely by DFT, which in a few left the potential's cell as it was.", "In our tests the cohesive energies of 22 transition metals missed by 0.4 eV per atom on average, and a compound carries its elements' errors in proportion.", "A label such as O1 counts that element's sites, in the structure's order.", "The formation energy is relative to hcp Sc (ferromagnetic in r²SCAN, unlike the real metal; the moments lower that metal by about 40 meV per Sc atom), bcc V and O₂ molecules.", "In our tests on thirteen oxides of pentavalent V, the gap in r²SCAN was from 13% narrower than the measured one to 30% wider, and more often wider."], "structure": {"cell": {"a": 5.682, "b": 8.43, "c": 6.518}, "sites": [["Sc", "4a", 0, 0, 0], ["V", "4c", 0, 0.3599, 0.25], ["O", "8f", 0, 0.2449, 0.0433], ["O", "8g", 0.24, 0.9752, 0.25]], "relaxed_in": "r²SCAN", "before_relaxation": {"source": "a calculated one from the Open Quantum Materials Database", "space_group": "Cmcm", "cell": {"a": 5.716, "b": 8.342, "c": 6.507}, "sites": [["Sc", "4a", 0, 0, 0], ["V", "4c", 0, 0.3646, 0.25], ["O", "8f", 0, 0.2487, 0.0377], ["O", "8g", 0.2382, 0.9815, 0.25]]}}, "values": {"formation_energy_eV_per_atom": -3.125, "energy_above_hull_meV_per_atom": 13, "cohesive_energy_eV_per_atom": 6.47, "band_gap_eV": 3.44, "gap_is_direct": false, "least_direct_gap_eV": 3.46, "density_g_per_cm3": 3.4, "volume_Å3_per_atom": 13.01, "magnetic_order": "none", "dimensions_of_bonding": 3, "is_polar": false, "nearest_neighbours_Å": {"V–O": 1.66, "Sc–O": 2.08}, "neighbours": {"Sc": "6 O (2 at 2.08 and 4 at 2.14 Å) [ScO₆ octahedron, angles 79 to 101°]", "V": "4 O (2 at 1.66 and 2 at 1.77 Å) [VO₄ tetrahedron]", "O1": "1 V at 1.66 Å and 1 Sc at 2.08 Å (V–O–Sc 134°)", "O2": "1 V at 1.77 Å and 2 Sc at 2.14 Å"}, "shortest_distances_of_other_pairs_Å": {"Sc–Sc": 3.26, "Sc–V": 3.44}, "lowest_mixture_of_other_formulas": [{"formula": "ScV3O9", "space_group": "C2/c", "share_of_atoms": 0.722, "formation_energy_eV_per_atom": -2.786, "structure_is_from": "Alexandria"}, {"formula": "Sc2O3", "space_group": "Ia-3", "share_of_atoms": 0.278, "formation_energy_eV_per_atom": -3.857, "structure_is_from": "the Materials Project"}], "energy_above_that_mixture_meV_per_atom": -42}, "measured": ["Measured on ScVO4 (I41/amd): density 3600 kg/m³.", "Measured on ScVO4 (I41/amd): optical gap 3.49 eV (77 K, lowest band of the luminescence excitation spectrum).", "Measured on ScVO4 (I41/amd): volume 11.72 Å³/atom (diffraction)."], "notes_on_the_results": {"notes": ["Through its 6 O, Sc shares edges with 2 Sc, and corners with 6 V. Through its 4 O, V shares corners with 6 Sc.", "The crystal lies 13 meV per atom above another structure of this formula, a measured one (COD 4501809) in space group I4_1/amd. That structure has a formation energy of −3.138 eV per atom and 11.7 Å³ per atom, and is listed with 12 atoms in its primitive cell. On its own mesh of k-points, that structure's gap is 3.0 eV in r²SCAN.", "No moments survive from a start with parallel spins.", "The band gap is indirect, from a point near k = (0, 0.16, 0.07) to Γ. At their nearest, the two edges' k-points lie 0.14 Å⁻¹ apart. The least direct gap lies at Γ. Here k is in the reciprocal axes of the conventional cell."]}, "run_times": {"relaxation_and_ground_state": ["The learned potential PET-OMat, first guess at the structure, which DFT may not use (12 atoms): 7 s on 4 vCPUs (Intel Xeon).", "r²SCAN single point, 2 runs (12 atoms): 11 s (60 k-points, spin-polarised) and 16 s (240 k-points) on 4 vCPUs (AMD EPYC).", "r²SCAN relaxation (12 atoms, 60 k-points, 7 steps): 13 s on 4 vCPUs (AMD EPYC).", "r²SCAN single point with band energies, 3 runs (12 atoms, 60 k-points): from 7 s (bands at 10 k-points) to 14 s (bands at 91 k-points) on 4 vCPUs (AMD EPYC), summing to 30 s.", "Together these used 5.1 vCPU-minutes."]}}